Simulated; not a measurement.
{"formula": "ScMgPd4Sn2", "space_group": "R-3m", "property": "Mössbauer parameters", "of": {"nucleus": "119Sn"}, "method": {"name": "r²SCAN", "program": "dft", "known_error": "In our tests its isomer shifts missed 27 measured ones by 0.12 mm/s on average, and its splittings were typically a quarter off, and too large for tin(II)."}, "notes": ["The parameters are for atoms at rest. Velocities are for the γ ray of 23.87 keV. The splitting has the sign of eQVzz, for the excited level's tabulated quadrupole moment Q of −132 mb (Stone, IAEA, INDC(NDS)-0833, 2021).", "The isomer shift is against CaSnO₃ or SnO₂, from the density at the nucleus by a straight line that is fitted to the measured shifts of 27 sites. How well it ranks similar crystals hasn't been tested.", "Spin–orbit coupling is left out, which can move the gradients at and beside Sn. In our tests it moved some heavy elements' by next to nothing, and Bi's in Bi₂Se₃ by over half."], "structure": {"cell": {"a": 4.594, "c": 22.498}, "sites": [["Sc", "3a", 0, 0, 0], ["Mg", "3b", 0, 0, 0.5], ["Pd", "6c", 0, 0, 0.1252], ["Pd", "6c", 0, 0, 0.3754], ["Sn", "6c", 0, 0, 0.2494]], "relaxed_in": "r²SCAN", "starting_structure": "a calculated one from the Alexandria database"}, "values": {"sites": {"Sn": {"isomer_shift_mm_per_s": 1.44, "quadrupole_splitting_mm_per_s": 0.01, "Vzz_1e21_V_per_m2": -0.097, "asymmetry": 0, "Vzz_axis": "along c (towards a neighbouring Pd)"}}}, "ground_state": {"method": "r²SCAN", "program": "dft", "energy_above_hull_meV_per_atom": 11, "magnetic_order": "none"}, "notes_on_the_results": {"notes": ["By Löwdin's projections, Sn's valence shell holds 1.40 s and 3.22 p electrons, of which the p orbital along the axis of Vzz holds 1.08 electrons, and the two across it 1.07 each on average. These counts move charge from anions to cations, so they compare only between sites with like neighbours, and to about 0.03 electron. In our tests an imbalance of under 0.2 electron followed the gradient poorly. In a few test crystals an s electron was worth about +3.6 mm/s of shift, and a p electron −0.4."]}, "run_times": {"this_property": ["r²SCAN single point with electric field gradients (8 atoms, 2,916 k-points): 18 s on 16 vCPUs (AMD EPYC).", "r²SCAN single point with electric field gradients (8 atoms, 1,372 k-points): 28 s on 4 vCPUs (AMD EPYC).", "r²SCAN single point (8 atoms, 864 k-points): 24 s on 4 vCPUs (AMD EPYC).", "Together these used 8.3 vCPU-minutes."]}}